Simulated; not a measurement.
{"formula": "Ra4CeMn3O12", "space_group": "R-3m", "property": "relaxed structure and formation energy", "method": {"name": "r²SCAN+U (U = 1 eV on Ce and 1.7 eV on Mn)", "program": "dft", "known_error": "On oxides and halides of Ce and uranium in our tests, it missed measured formation enthalpies by 0.04 eV per atom on average."}, "notes": ["DFT took every step of the relaxation. No distortion of lower symmetry was looked for, except any that an order of spins or orbitals brings, so the crystal may be unstable against one.", "The values with spin–orbit coupling rest on a further run, with no atom moved and the spins started along c. All the others leave it out.", "The hull is built from a list of measured and predicted phases of these elements, in the same method. Most of those were relaxed by a learned potential and then loosely by DFT, which in a few left the potential's cell as it was.", "The energies of the metals with a U, and of O₂, F₂ and Cl₂, each have a shift that is fitted to measured formation enthalpies.", "A label such as Ra1 counts that element's sites, in the structure's order.", "The formation energy is relative to bcc Ra, Ce's fitted energy, Mn's fitted energy and O₂'s fitted energy.", "Our list of phases has no other structure of this formula, so none was compared.", "Nearly all the compounds of Ra from which the hull is built are copies of like elements' compounds, so a missing competing phase is likelier than usual.", "Radium has no stable isotope, so this crystal is radioactive.", "Its gap is called direct or indirect in the zone of the magnetic cell, which is twice as large as the crystal's primitive cell and folds its bands.", "The formation energy isn't corrected for spin–orbit coupling.", "In our tests on oxides, the gap in r²SCAN with a U missed measured ones by 0.5 eV on average, and was about as often too wide as too narrow.", "r²SCAN+U can choose the wrong magnetic order, or give one to a crystal that really has none."], "structure": {"cell": {"a": 5.926, "c": 28.844}, "sites": [["Ra", "6c", 0, 0, 0.131], ["Ra", "6c", 0, 0, 0.2837], ["Ce", "3a", 0, 0, 0], ["Mn", "3b", 0, 0, 0.5], ["Mn", "6c", 0, 0, 0.4128], ["O", "18h", 0.1427, 0.8573, 0.4577], ["O", "18h", 0.1552, 0.8448, 0.6225]], "relaxed_in": "r²SCAN+U (U = 1 eV on Ce and 1.7 eV on Mn)", "before_relaxation": {"source": "a guess, made by putting other elements into another crystal's structure, with its cell estimated from like compounds, by learned potentials and a fit to DFT's volumes", "space_group": "R-3m", "cell": {"a": 5.913, "c": 29.025}, "sites": [["Ra", "6c", 0, 0, 0.1314], ["Ra", "6c", 0, 0, 0.281], ["Ce", "3a", 0, 0, 0], ["Mn", "3b", 0, 0, 0.5], ["Mn", "6c", 0, 0, 0.4129], ["O", "18h", 0.1462, 0.8538, 0.458], ["O", "18h", 0.1557, 0.8443, 0.6218]]}}, "values": {"formation_energy_eV_per_atom": -2.738, "energy_above_hull_meV_per_atom": 0, "band_gap_eV": 2.39, "gap_is_direct": true, "least_direct_gap_eV": 2.39, "density_g_per_cm3": 7.95, "volume_Å3_per_atom": 14.62, "magnetic_order": "antiferromagnetic", "kind_of_order_is_decided_in_this_method": true, "net_moment_μB_per_formula_unit": 0.0, "band_gap_with_spin_orbit_eV": 2.31, "dimensions_of_bonding": 3, "is_polar": false, "nearest_neighbours_Å": {"Mn–O": 1.89, "Ce–O": 2.23, "Ra–O": 2.91}, "neighbours": {"Ra1 and Ra2": "12 O at 2.91 to 3.14 Å", "Ce": "6 O at 2.23 Å [CeO₆ octahedron]", "Mn1 and Mn2": "6 O at 1.89 to 1.96 Å [MnO₆ octahedron, angles 81 to 97°]", "O1": "2 Mn at 1.91 and 1.96 Å (81° apart) and 4 Ra (1 at 2.91 and 3 at 2.98 Å)", "O2": "1 Mn at 1.89 Å, 1 Ce at 2.23 Å and 4 Ra (2 at 2.97, 1 at 3.10 and 1 at 3.14 Å)"}, "shortest_distances_of_other_pairs_Å": {"Mn–Mn": 2.52, "Ra–Mn": 3.53, "Ra–Ce": 3.71, "Ra–Ra": 3.99}, "lowest_mixture_of_other_formulas": [{"formula": "RaMnO3", "space_group": "P6_3/mmc", "share_of_atoms": 0.75, "formation_energy_eV_per_atom": -2.487, "structure_is_by_analogy": true}, {"formula": "RaCeO3", "space_group": "Imma", "share_of_atoms": 0.25, "formation_energy_eV_per_atom": -3.427, "structure_is_by_analogy": true}], "energy_above_that_mixture_meV_per_atom": -16}, "notes_on_the_results": {"notes": ["Through its 12 O, Ra1 shares faces with 7 Ra, 1 Ce and 6 Mn, and corners with 9 Ra and 3 Mn. Through its 12 O, Ra2 shares faces with 7 Ra, 3 Ce and 4 Mn, and corners with 9 Ra and 3 Mn. Through its 6 O, Ce shares faces with 8 Ra, and corners with 6 Mn. Through its 6 O, Mn1 shares faces with 6 Ra and 2 Mn, and corners with 6 Ra. Through its 6 O, Mn2 shares faces with 7 Ra and 1 Mn, and corners with 3 Ra and 3 Ce.", "The relaxed crystal is itself among the listed phases, one built by analogy with a form of Ba₄CeMn₃O₁₂.", "Occupations of the f and d shells' natural orbitals, out of 1 for each spin, with U = 1 eV on Ce and 1.7 eV on Mn: Ce, 0.11, 0.10 × 2, 0.05 × 3, 0.00 in both spins; Mn1, majority 0.99 × 3, 0.49 × 2 and minority 0.34 × 2, 0.14 × 3; Mn2, majority 0.99 × 3, 0.49 × 2 and minority 0.33 × 2, 0.13 × 3."]}, "run_times": {"relaxation_and_ground_state": ["r²SCAN+U single point, 7 runs: from 19 s (20 atoms, 32 k-points, light settings) to 83 s (40 atoms, 16 k-points, spin-polarised, light settings) on 4 vCPUs (Intel Xeon), summing to 5.4 min.", "r²SCAN+U single point, 7 runs (spin-polarised): from 33 s to 72 s (both of those: 40 atoms, 16 k-points, light settings) on 16 vCPUs (Intel Xeon), summing to 5.5 min.", "r²SCAN+U relaxation, 3 runs (spin-polarised): from 41 s (20 atoms, 32 k-points, 5 steps) to 1.9 min (20 atoms, 32 k-points, 7 steps) on 16 vCPUs (Intel Xeon), summing to 3.8 min.", "r²SCAN+U single point with band energies, 3 runs (40 atoms, spin-polarised): from 28 s (16 k-points, bands at 10 k-points) to 1.8 min (100 k-points, bands at 19 k-points) on 16 vCPUs, summing to 3.6 min.", "r²SCAN+U+SOC single point with band energies (40 atoms, 16 k-points, bands at 10 k-points): 16 min on 16 vCPUs (Intel Xeon).", "Together these used 7.9 vCPU-hours."]}}